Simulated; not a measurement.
{"formula": "CaYPd", "space_group": "I4mm", "property": "optical response and colour of a metal", "method": {"name": "r²SCAN", "program": "dft", "known_error": "In our tests on 21 metals, its reflectance near 633 nm missed the measured one by 4 percentage points in the median, but by 19 to 28 in copper, TiN and AuAl₂, and in an earlier test by 38 in VN."}, "notes": ["The spectrum is that of independent particles, without local fields or spin–orbit coupling. The free electrons' damping isn't calculated, but taken as 0.1 eV. The transitions between bands are smeared by 0.1 eV, and their lifetimes, which would smooth peaks and dips, are left out.", "A reflectance is a flat surface's at normal incidence, and the colour is that of its mirror reflection in daylight. They and ε are means over polarisations. The film is free-standing and has that mean ε, and the sunlight is AM1.5G. The sphere is far smaller than the wavelength, and a value for a range is a mean over photon energy.", "The lowest plasmon is taken as the first energy at which ε₁ rises through zero with an ε₂ under 2, or under 5 if that zero is sharp. The strongest peak of energy loss can lie far higher. Over 8 eV ε₁ often grazes zero, so the plasmon can be many eV wide, and another zero could have counted. Its energy hasn't been tested against measurement."], "structure": {"cell": {"a": 3.544, "c": 13.059}, "sites": [["Ca", "2a", 0, 0, 0], ["Y", "2a", 0, 0, 0.2604], ["Pd", "2a", 0, 0, 0.6461]], "relaxed_in": "r²SCAN", "starting_structure": "a calculated one from the Alexandria database"}, "values": {"unscreened_plasma_energy_of_free_electrons_eV": 4.3, "least_unscreened_plasma_energy_over_polarisations_eV": 4.25, "polarisation_of_plasmon_and_onset": "none, as they are those of the mean ε", "lowest_plasmon_eV": 10.06, "interband_onset_eV": null, "reflectance_percent": {"450 nm": 42, "550 nm": 58, "633 nm": 65, "650 nm": 66}, "permittivity_at_633_nm": {"ε1": -8.1, "ε2": 8.5}, "interband_ε2": {"0.5 eV": 47, "0.75 eV": 22, "1 eV": 21, "1.25 eV": 28, "1.5 eV": 18, "2 eV": 7.9, "3 eV": 4.7, "5 eV": 5.8}, "plasmonic_quality_−ε1/ε2_at_633_nm": 0.96, "colour_CIELAB": {"L*": 80, "a*": 2, "b*": 16, "C*": 16}, "sunlight_absorbed_by_an_opaque_piece_percent": 39, "daylight_through_a_10_nm_film_percent": 50, "width_of_hyperbolic_range_eV": 0.0, "absorption_of_a_small_sphere_in_water_um2_per_um3": {"400 to 700 nm": 39, "700 to 1350 nm": 6.3}, "mean_interband_ε2_from_800_to_2500_nm": 25}, "ground_state": {"method": "r²SCAN", "program": "dft", "energy_above_hull_meV_per_atom": 100, "magnetic_order": "none"}, "notes_on_the_results": {"notes": ["The free electrons' plasma energy is 4.30 eV (4.3 across c and 4.4 along c). The mean ε₁ first rises through zero at 3.27 eV, but with an ε₂ of 4.8 that is too damped to count as a plasmon. With such a loss a zero counts only if its width is under a fifth of its energy, and this one's width is more than that energy. The lowest zero that is sharp, or has little loss, is the plasmon at 10.06 eV.", "Up to 8 eV, the mean ε₂ of the transitions between bands has local peaks of 28 at 1.3 eV, 6.0 at 4.9 eV and 6.2 at 6.2 eV. It is already over 1 at 0.3 eV, the lowest energy that is looked at, so no onset is given. A clear window, in which it stays under 1 just above the plasmon, is looked for only where the plasmon lies under 5 eV.", "At 633 nm, depending on the polarisation, it reflects 67% across c and 59% along c, a contrast of 8 points.", "Between 0.5 and 5 eV, a small sphere of it in water absorbs with its most prominent peak at 3.00 eV, where its cross-section for each volume is 53 μm² per μm³ and ε is −1.3 + 4.6i for the polarisation that absorbs most. By 5 eV that cross-section has risen further, to 65. The sphere's plasmon needs ε₁ near −3.5 and a small ε₂.", "From 3.32 eV to 3.73 eV, ε₁ is negative for one polarisation and positive for another, and that is the widest of several such stretches. But to count as hyperbolic it has to be larger in size than ε₂ in both, and no such range is 0.05 eV wide. Within that stretch it comes nearest at 3.55 eV, where ε is 0.46 + 4.5i across c and −0.43 + 4.4i along c."]}, "run_times": {"this_property": ["r²SCAN single point with independent-particle optics (3 atoms, 800 k-points, 400-point k-mesh for the optics, 60 bands, k·p interpolation between the k-points): 57 s on 4 vCPUs (Intel Xeon)."]}}